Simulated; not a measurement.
{"material": "amorphous Ga₁₆S₄₆Se₃₈", "family": "infrared chalcogenide glasses", "design": {"base": "S", "second": "Ga", "second_percent": 16, "third": "Se", "third_percent": 38, "fourth": null, "fourth_percent": 0}, "nominal_atomic_percent": {"Ga": 16.0, "S": 46.0, "Se": 38.0}, "method": "One cell of this glass, which learned potentials quenched from the melt and DFT then relaxed. One cell's values scatter about the glass's. The melts were cooled under a load, which was chosen to bring six trial glasses near their measured densities. So fast a quench leaves more disorder than a real glass has, and the composition may really crystallise or unmix. VASP then calculated the cells in r²SCAN+rVV10 at one k-point, without spin. A cell counts as relaxed if no force is over 0.15 eV/Å. A learned potential proposes how the ions follow a strain or a field, and directions in which it slides are pinned. That can leave one cell's modulus a fifth too high. The moduli are Voigt's averages, an upper bound. Neighbours are counted within 0.4 Å of the sum of their covalent radii but not across four-membered rings, and their means are over the atoms. The mean bond length averages each kind of bond's median. The formation energy is from the elements' crystals and molecules, whose runs had their own cutoff and k-meshes, with no correction. The electrons' responses are plain r²SCAN's. The spectrum is of independent electrons on a finer mesh, with the empty bands raised by HSE06's shift. Tauc's line is fitted where α is 100,000 to 400,000 per cm. The index is at 1550 nm, from that spectrum alone. The index leaves out the defects' absorption, below the Tauc gap or under 0.25 eV in r²SCAN. A nearly gapless cell's index can be a fifth from the others'.", "check_against_measurements": {"summary": "Against measurements on chalcogenide films and glasses, this method's mean error, and its root-mean-square error in a change, were: density 3% low and 4% (32 cases, and 1 with no value); Young's modulus 14% low and 20% (32 cases); index 7% high and 11% (18 cases); dielectric constant κ 4% high and 24% (8 cases, and 2 with no value); Tauc gap 22% low and 29% (27 cases). Over amorphous materials of all sorts, they were 1% high and 2% for 50 bond lengths, and 1% high and 13% for 53 coordination numbers. Between like materials the Tauc gap did no better than predicting no change. There were too few cases to judge dielectric constant κ. No formation energy or thermal conductivity was compared.", "properties": {"density": {"bar": "met", "least_change_taken_as_resolved": "10%"}, "Young's modulus": {"bar": "missed, with an error in a change of 20%, against a bar of 13% and 44% for predicting no change", "least_change_taken_as_resolved": "22%"}, "refractive index": {"bar": "missed, with an error in a change of 11%, against a bar of 3.5% and 22% for predicting no change", "least_change_taken_as_resolved": "13%"}, "mean bond length": {"bar": "missed, with an error in a change of 2.7% among films, against a bar of 2% and 22% for predicting no change", "least_change_taken_as_resolved": "4%"}, "mean coordination number": {"bar": "missed, with an error in a change of 13% (15% among films), against a bar of 10% and 69% for predicting no change", "least_change_taken_as_resolved": "17%"}}, "failed": {"Tauc gap, between like materials": "an error in a change of 29%, against a bar of 9% and 24% for predicting no change"}}, "atoms_in_the_cell": {"Ga": 16, "S": 46, "Se": 38}, "density_g_per_cm3": 3.352, "youngs_modulus_gpa": 16.261, "mean_coordination": 2.44, "mean_bond_length_angstrom": 2.274, "formation_energy_ev_per_atom": -0.187, "bulk_modulus_gpa": 12.659, "shear_modulus_gpa": 6.323, "failures": [], "structure_from_the_learned_potential": {"cubic_cell_side_angstrom": 13.825, "positions_angstrom": {"Ga": [[3.619, 8.466, 1.827], [10.387, 8.578, 4.121], [0.817, 0.416, 2.59], [9.38, 4.916, 4.493], [13.803, 8.294, 2.78], [11.733, 13.432, 0.667], [12.434, 11.511, 3.499], [5.397, 1.526, 7.122], [11.401, 1.176, 4.042], [11.523, 5.952, 1.987], [9.064, 1.523, 7.036], [2.092, 11.178, 3.967], [5.08, 11.396, 1.876], [11.366, 9.514, 0.79], [3.867, 0.624, 3.975], [9.765, 11.939, 5.724]], "S": [[12.08, 5.551, 9.533], [2.021, 12.342, 9.998], [13.753, 7.303, 11.916], [13.527, 9.092, 0.712], [5.509, 8.491, 7.785], [12.552, 9.436, 4.4], [4.187, 6.11, 9.724], [9.918, 3.248, 11.382], [5.661, 1.495, 4.913], [0.346, 8.429, 7.648], [5.691, 9.218, 2.093], [3.415, 3.451, 12.389], [11.757, 12.629, 10.593], [7.066, 4.758, 4.571], [10.943, 0.709, 8.044], [0.103, 5.916, 10.432], [2.532, 3.985, 6.626], [6.896, 12.69, 1.717], [7.258, 11.685, 8.882], [0.612, 13.443, 8.72], [9.955, 0.518, 13.484], [12.964, 0.208, 11.544], [4.176, 12.088, 3.906], [7.18, 2.27, 0.29], [13.231, 9.387, 9.197], [10.108, 6.237, 12.841], [11.984, 2.778, 5.567], [2.725, 5.325, 12.792], [6.361, 4.088, 0.438], [3.071, 5.992, 4.29], [11.908, 5.518, 13.568], [11.946, 13.017, 5.085], [10.138, 3.43, 6.207], [9.203, 1.135, 3.568], [8.508, 10.17, 9.731], [6.753, 6.342, 3.394], [2.675, 3.925, 4.617], [13.416, 6.137, 3.193], [10.869, 11.621, 1.83], [10.138, 4.283, 2.528], [6.188, 8.301, 11.486], [0.57, 11.94, 2.406], [10.163, 7.89, 1.937], [8.542, 0.091, 5.234], [2.153, 8.899, 3.547], [12.583, 1.311, 2.077]], "Se": [[10.185, 6.825, 5.684], [0.698, 9.175, 10.959], [10.301, 9.962, 12.545], [9.608, 9.331, 8.078], [1.63, 2.266, 11.771], [4.488, 3.692, 7.665], [1.613, 0.931, 4.737], [2.983, 9.254, 13.498], [10.047, 13.755, 9.923], [13.653, 12.778, 13.212], [11.54, 3.416, 9.879], [4.001, 1.868, 1.915], [7.398, 11.382, 6.767], [3.312, 11.545, 0.212], [3.796, 13.516, 9.957], [2.072, 9.742, 7.219], [11.118, 11.009, 7.466], [6.657, 11.669, 12.09], [1.607, 5.406, 0.862], [1.134, 3.081, 9.626], [10.746, 2.624, 13.305], [4.064, 7.904, 11.091], [10.423, 7.851, 11.446], [6.709, 7.265, 13.334], [5.588, 1.026, 13.141], [6.881, 0.088, 11.403], [3.651, 5.898, 2.178], [1.682, 1.319, 8.086], [6.7, 8.271, 4.704], [7.951, 11.465, 0.208], [1.164, 11.585, 6.115], [6.795, 5.114, 12.321], [7.337, 2.056, 8.484], [4.505, 13.175, 7.724], [2.312, 0.738, 0.746], [3.826, 7.111, 7.797], [8.862, 10.422, 4.085], [7.186, 7.392, 6.784]]}}, "structure_relaxed_by_dft": {"cubic_cell_side_angstrom": 14.044, "positions_angstrom": {"Ga": [[3.486, 8.886, 1.799], [10.509, 8.795, 4.274], [0.823, 0.231, 2.67], [9.788, 5.035, 4.676], [13.901, 8.434, 2.846], [11.941, 13.546, 0.675], [12.631, 11.622, 3.472], [5.76, 1.846, 7.155], [11.663, 1.109, 4.093], [11.646, 6.143, 2.039], [9.477, 1.608, 7.211], [2.027, 11.28, 4.045], [5.265, 11.672, 2.018], [11.41, 9.684, 0.829], [3.83, 0.592, 4.126], [10.262, 12.195, 5.795]], "S": [[12.156, 5.554, 9.796], [1.868, 12.373, 9.715], [13.848, 7.41, 12.031], [13.577, 9.17, 0.751], [5.244, 8.559, 7.818], [12.72, 9.605, 4.493], [4.263, 6.373, 10.253], [9.994, 3.292, 11.729], [5.757, 1.396, 4.965], [0.099, 8.554, 7.689], [5.623, 9.451, 2.039], [3.328, 3.541, 12.704], [12.122, 12.718, 10.631], [7.493, 4.732, 4.958], [11.326, 0.718, 8.208], [14.019, 5.87, 10.709], [3.041, 3.731, 6.05], [7.004, 13.036, 1.723], [7.87, 12.353, 8.458], [0.629, 13.815, 8.636], [10.198, 0.463, 13.64], [13.367, 13.991, 11.676], [4.118, 12.255, 3.925], [7.218, 2.189, 0.106], [13.43, 9.56, 9.321], [10.214, 6.373, 13.089], [12.365, 2.661, 5.609], [2.538, 5.397, 12.963], [6.397, 3.947, 0.47], [3.364, 6.286, 4.086], [12.025, 5.732, 13.838], [12.301, 13.148, 5.118], [10.597, 3.453, 6.318], [9.426, 0.991, 3.755], [8.189, 10.643, 9.461], [6.935, 6.136, 3.671], [4.066, 4.313, 4.407], [13.57, 6.272, 3.244], [10.996, 11.798, 1.89], [10.342, 4.413, 2.636], [6.278, 8.474, 12.069], [0.578, 12.002, 2.385], [10.25, 8.091, 2.082], [8.873, 0.089, 5.527], [2.071, 9.021, 3.589], [12.836, 1.189, 2.085]], "Se": [[10.449, 7.006, 5.842], [0.749, 9.147, 10.99], [10.308, 10.159, 12.804], [9.671, 9.496, 8.175], [1.652, 2.251, 12.031], [4.457, 3.754, 7.768], [1.568, 0.889, 4.784], [2.582, 10.098, 13.899], [10.446, 14.021, 10.109], [13.849, 12.81, 13.464], [11.577, 3.469, 10.158], [4.153, 1.532, 1.915], [6.205, 12.008, 7.0], [3.795, 12.052, 14.0], [3.792, 13.218, 10.007], [1.962, 9.587, 7.143], [11.199, 11.157, 7.768], [6.735, 11.757, 12.408], [1.403, 5.595, 0.807], [1.085, 3.028, 9.916], [10.957, 2.576, 13.555], [4.158, 8.193, 11.541], [10.395, 8.039, 11.71], [6.764, 7.293, 13.843], [5.707, 1.274, 12.668], [6.982, 13.909, 11.385], [3.509, 6.293, 1.891], [1.875, 1.472, 8.301], [6.841, 8.139, 4.809], [8.096, 11.723, 0.289], [1.329, 11.672, 6.251], [6.983, 5.206, 12.725], [7.65, 2.125, 8.58], [4.578, 13.564, 7.699], [2.435, 0.491, 0.796], [3.667, 7.116, 8.264], [8.99, 10.627, 4.548], [7.077, 7.561, 7.024]]}}, "run_times": ["melt and quench on a learned NEP in LAMMPS, and an anneal on PET-MAD-S 1.6, 6 runs (100 atoms): 1,242 to 1,304 s each on 4 vCPUs (AMD EPYC).", "r²SCAN+rVV10 relaxation in VASP, 6 runs (100 atoms): 1,131 to 2,500 s each on 16 vCPUs (AMD EPYC).", "a step, with no result, 4 runs: 120 to 180 s each on 16 vCPUs (AMD EPYC).", "r²SCAN+rVV10 elastic constants in VASP, 5 runs (100 atoms): 836 to 2,076 s each on 16 vCPUs (AMD EPYC, Intel Xeon).", "HSE06 levels in VASP, 4 runs (100 atoms): 231 to 2,332 s each on 16 vCPUs (AMD EPYC, Intel Xeon).", "r²SCAN optical spectrum in VASP, 4 runs (100 atoms): 555 to 985 s each on 16 vCPUs (AMD EPYC).", "r²SCAN+rVV10 elastic constants in VASP, with no result: 315 s on 16 vCPUs (AMD EPYC)."]}